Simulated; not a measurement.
{"formula": "Rb2LiVSe4", "space_group": "Fddd", "property": "band gap", "method": {"name": "HSE06, without phonons or spin–orbit coupling, but for the values that name the coupling", "program": "dft", "known_error": "We have no test on such crystals, and in our tests on other compounds of early transition metals HSE06 was usually wider than the measured gap, mostly an edge of absorption, by 0.4 to 1.0 eV."}, "structure": {"origin_choice": 2, "cell": {"a": 6.037, "b": 13.368, "c": 23.784}, "sites": [["Rb", "16g", 0.125, 0.125, 0.4453], ["Li", "8a", 0.125, 0.125, 0.125], ["V", "8b", 0.125, 0.125, 0.625], ["Se", "32h", 0.0945, 0.277, 0.9302]], "relaxed_in": "r²SCAN+rVV10", "starting_structure": "a calculated one, made by putting other elements into a structure from the Materials Project or the Crystallography Open Database and relaxing it with the learned potential PET-OMat"}, "values": {"band_gap_eV": 2.07, "gap_type": "direct", "valence_top_at": "Γ", "conduction_bottom_at": "Γ", "least_direct_gap_eV": 2.07, "band_gap_with_spin_orbit_eV": 2.06}, "ground_state": {"method": "r²SCAN+rVV10", "program": "dft", "energy_above_hull_meV_per_atom": 0, "band_gap_eV": 1.36, "magnetic_order": "none"}, "notes_on_the_results": {"notes": ["The gap with spin–orbit coupling is HSE06's, less the 0.01 eV that the coupling takes from the gap in r²SCAN on this structure."]}, "run_times": {"this_property": ["HSE06 single point with band energies (16 atoms, 40 k-points, bands at 2 k-points): 55 s on 32 vCPUs (Intel Xeon).", "r²SCAN single point, 2 runs (16 atoms): 19 s (20 k-points) and 46 s (96 k-points) on 4 vCPUs (Intel Xeon).", "r²SCAN single point with band energies (16 atoms, 20 k-points, bands at 45 k-points): 21 s on 16 vCPUs (Intel Xeon).", "r²SCAN single point with band energies (16 atoms, 20 k-points, bands at 4 k-points): 24 s on 4 vCPUs (Intel Xeon).", "r²SCAN+SOC single point with band energies (16 atoms, 20 k-points, with a search for the band edges over many further k-points): 43 s on 16 vCPUs (Intel Xeon).", "Together these used 52 vCPU-minutes.", "Of these, the runs added for a study of the band edges with spin–orbit coupling (methods run: r²SCAN, r²SCAN+SOC) used 23 vCPU-minutes.", "A calculation may also rest on runs that weren't added for it."]}}